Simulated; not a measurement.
{"formula": "CuFeO2", "space_group": "R-3m", "property": "the electronic and static permittivities, Born charges and optical vibrations at Γ", "method": {"name": "the dielectric response, starting from the crystal as relaxed in r²SCAN+U (U = 2.5 eV on Fe)", "program": "our DFT code", "run_in": "r²SCAN+U, with PBEsol+U's ε∞", "by_quantity": ["birefringence: PBEsol+U, on the structure from r²SCAN+U, of the electrons alone, at long wavelengths; in size", "electronic permittivity: PBEsol+U, on the structure from r²SCAN+U", "refractive index: PBEsol+U, on the structure from r²SCAN+U, of the electrons alone, at long wavelengths"], "in_general": "Perturbation theory gives the electronic permittivity and, except in most magnets, the Born charges. Where it can't take the ground state's functional, another stands in. Harmonic vibrations give the ions' part. Against measurements, r²SCAN's electronic permittivity was typically 5% off (HSE06's 2%), at worst 31% high or 66% low, and the top frequency 3%. Across 120 crystals, r²SCAN's static permittivity was typically 4% off below 20, and 21% above. Our DFT code gives the electrons' response and force constants. A repeat uses VASP. Our own scripts take slopes where runs give only forces or Berry phases, impose symmetry and sum rules, find the modes, and apply Gonze and Lee's formulas."}, "caution": "Some of these results are doubtful; see the notes after them.", "values": {"electronic_permittivity": "10.18 (in PBEsol+U, on the structure from r²SCAN+U)", "static_permittivity": 17.6, "refractive_index": "3.191 (in PBEsol+U, on the structure from r²SCAN+U)", "birefringence": "0.112 (in PBEsol+U, on the structure from r²SCAN+U)", "lowest_optical_vibration_at_Γ_in_cm⁻¹": "131 (in r²SCAN+U)", "highest_vibration_at_Γ_without_the_longitudinal_shift_in_cm⁻¹": "687 (in r²SCAN+U)", "highest_vibration_at_Γ_with_the_longitudinal_shift_in_cm⁻¹": 687}, "structure": {"cell": {"a": 3.04, "c": 17.134}, "sites": [["Cu", "3a", 0, 0, 0], ["Fe", "3b", 0, 0, 0.5], ["O", "6c", 0, 0, 0.1066]], "relaxed_in": "r²SCAN+U (U = 2.5 eV on Fe)", "starting_structure": "a measured one from the Crystallography Open Database"}, "notes_on_the_results": {"notes": ["Our DFT code calculated the vibrations at Γ and the Born charges in r²SCAN+U, from the forces and the Berry phases with atoms moved, for the relaxed crystal, in its magnetic order and averaged over that order's domains. Perturbation theory here doesn't take that functional with spin, so the electronic permittivity is PBEsol+U's, on the same structure. HSE06 gave no electronic permittivity. The response to a field didn't converge with the k-points of our usual mesh, and no finer one was run. So PBEsol stood in, with a U of 3.5 eV on Fe. In our tests PBEsol+U's value was 8 to 34% above HSE06's in seven magnets, so it doesn't compare well with another crystal's in HSE06.", "Electronic permittivity ε∞, with the ions held: 10.42 in the plane of a and b and 9.71 along c, with a mean of 10.18. Well below the gap and above the vibrations, the mean gives a refractive index of 3.191, and the birefringence is 0.112, with the lower index for a field along c.", "Born charges in e, as means over directions: Cu +0.72 (principal values +0.52, +0.52 and +1.11), Fe +3.77 (principal values +2.75, +4.27 and +4.27), O −2.24 (principal values −2.40, −2.40 and −1.93).", "Static permittivity, with the ions free and the cell held: 20.4 in the plane of a and b and 12.0 along c, with a mean of 17.6. Of the 7.43 that the ions add to the mean, 6.22 comes from the vibration at 346 cm⁻¹ (kinetic energy 73% O and 25% Fe). The lowest vibration that adds 0.1 or more is at 131 cm⁻¹ (56% Cu and 38% Fe), and adds 0.45. The polar vibrations' mean frequency, weighted by what each adds and taken over inverse squares, is 301 cm⁻¹.", "Optical vibrations at Γ, without the longitudinal shift, in cm⁻¹: 131* (×2), 335*, 346* (×2), 353 (×2), 624*, 687. Those marked * are infrared-active. The lowest one's kinetic energy is 56% Cu and 38% Fe, and the highest one's 100% O. With the field that a long polar wave brings, the polar vibrations reach 672 cm⁻¹ at most, so the highest frequency is still the 687 of one that isn't polar.", "For comparison, the crystal was relaxed again and calculated wholly in PBEsol, with a U of 3.5 eV on Fe. Its volume there is 0.7% smaller. That gives a mean electronic permittivity of 10.34 and a static one of 19.0, with the lowest vibration at 127 cm⁻¹."], "on_the_method": {"caveats": ["Our DFT code calculated the vibrations at Γ and the Born charges in r²SCAN+U, from the forces and the Berry phases with atoms moved, for the relaxed crystal, in its magnetic order and averaged over that order's domains. Perturbation theory here doesn't take that functional with spin, so the electronic permittivity is PBEsol+U's, on the same structure. HSE06 gave no electronic permittivity. The response to a field didn't converge with the k-points of our usual mesh, and no finer one was run. So PBEsol stood in, with a U of 3.5 eV on Fe. In our tests PBEsol+U's value was 8 to 34% above HSE06's in seven magnets, so it doesn't compare well with another crystal's in HSE06."]}}, "run_times": {"this_calculation": ["Our DFT code, r²SCAN+U finite-difference Γ-point phonons with their ground state (16 atoms, 120 k-points, spin-polarised): 13 min on 16 vCPUs (AMD EPYC).", "Our DFT code, r²SCAN+U single point with Berry-phase polarisation, 17 runs (16 atoms, 12×12×12 k-mesh, spin-polarised): 5.3 to 14 min each on 32 vCPUs (AMD EPYC), summing to 2.8 h.", "Our DFT code, HSE06 single point (16 atoms, 48 k-points, spin-polarised): 40 s on 16 vCPUs (AMD EPYC).", "Our DFT code, HSE06 DFPT permittivity and Born charges with their ground state (16 atoms, 48 k-points, spin-polarised): 59 min on 32 vCPUs (AMD EPYC).", "Our DFT code, PBEsol+U single point (16 atoms, 54 k-points, spin-polarised): 32 s on 4 vCPUs (Intel Xeon).", "Our DFT code, PBEsol+U single point, 3 runs (16 atoms, spin-polarised): from 17 s (288 k-points) to 35 s (240 k-points) on 16 vCPUs, summing to 77 s.", "Our DFT code, PBEsol+U single point with band energies, 4 runs (16 atoms, 240 k-points, spin-polarised): from 17 s to 34 s (both of those: bands at 30 k-points) on 16 vCPUs (Intel Xeon), summing to 1.9 min.", "Our DFT code, PBEsol+U DFPT permittivity and Born charges with their ground state (16 atoms, 240 k-points, 504-point k-mesh for the field's response in a reduced basis, spin-polarised): 7.4 min on 32 vCPUs (AMD EPYC).", "Our DFT code, PBEsol+U relaxation (16 atoms, 120 k-points, spin-polarised, 6 steps): 22 s on 16 vCPUs (Intel Xeon).", "Our DFT code, PBEsol+U DFPT Γ-point phonons, permittivity and Born charges with their ground state (16 atoms, 240 k-points, spin-polarised): 32 min on 32 vCPUs (AMD EPYC).", "Together these used 145 vCPU-hours."]}}